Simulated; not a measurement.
{"formula": "RhIr5B4", "space_group": "C2/m", "property": "surface energy and work function", "of": {"face": "(2 0 -1)", "termination": "half a plane of Rh, with IrB at 0.93 Å beneath it as cut"}, "method": {"name": "r²SCAN on a slab", "program": "dft", "known_error": "In our r²SCAN tests, work functions were 0.2 eV too low on average and up to 0.7 (37 faces of 16 crystals), and five elements' mean surface energies within 21% of measurement; compounds' are untested."}, "notes": ["The surface stress is rough: in our test on one face of a metal, it went from 0.8 to 1.9 N/m with the mesh and the thickness.", "The cut leaves half of one plane on each side, and a face that ends in a whole plane can have very different values.", "The cut breaks 13.6 Rh–B (2.23 to 2.31 Å), 13.6 Rh–Ir (2.84 to 2.85 Å), 9.1 Ir–B (2.05 Å), 9.1 Ir–Ir (2.82 Å) and 4.5 Rh–Rh (2.83 Å) bonds per nm², for the two new faces together.", "The slab is bare and stoichiometric. A learned potential (PET-OMat) chose its cut and starting positions, from which r²SCAN relaxed it. A reconstruction may have been missed, and no other thickness was tried.", "The values leave out spin–orbit coupling."], "values": {"surface_energy_J_per_m2": 2.68, "work_function_eV": 4.77, "tensile_surface_stress_averaged_over_directions_N_per_m": 3.4, "outer_atoms_move_out_from_slab_middle_A": {"Rh": -0.3}}, "structure": {"cell": {"a": 15.509, "b": 2.828, "c": 5.708, "beta": 111.32}, "sites": [["Rh", "2a", 0, 0, 0], ["Ir", "2c", 0, 0, 0.5], ["Ir", "4i", 0.3287, 0, 0.3323], ["Ir", "4i", 0.3292, 0, 0.8274], ["B", "4i", 0.1261, 0, 0.8758], ["B", "4i", 0.4324, 0, 0.683]], "relaxed_in": "r²SCAN", "starting_structure": "a calculated one from the Alexandria database", "slab": {"atoms": 60, "thickness_A": 15.9, "surface_cell": {"a": 5.66, "b": 7.91, "gamma": 79.7}}}, "ground_state": {"method": "r²SCAN", "program": "dft", "energy_above_hull_meV_per_atom": 6, "magnetic_order": "none"}, "notes_on_the_results": {"notes": ["Another cut of this face gives 2.78 J/m², as the mean of its two sides."]}, "run_times": {"this_property": ["The learned potential PET-OMat, first guess at the structure, which DFT may not use (10 atoms): 16 s on 4 vCPUs (AMD EPYC).", "The learned potential PET-OMat, screening and relaxations of candidate slabs, 3 runs (at most 112 atoms): from 50 s (1 face) to 7.9 min (14 faces) on 16 vCPUs, summing to 9.8 min.", "r²SCAN relaxation in a fixed cell, 5 runs (cell with vacuum): from 26 s (20 atoms, 91 k-points, 6 steps) to 2.7 min (60 atoms, 35 k-points, 7 steps) on 16 vCPUs, summing to 6.5 min.", "r²SCAN single point, 10 runs: from 17 s (10 atoms, 1,800 k-points) to 3.4 min (30 atoms, 140 k-points, cell with vacuum) on 16 vCPUs, summing to 12 min.", "Together these used 7.6 vCPU-hours.", "These runs were for 5 cuts of its faces together."]}}